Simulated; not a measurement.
{"formula": "Ba2Ag3Sn5", "space_group": "P-4m2", "property": "Bader charges", "method": {"name": "r²SCAN, with Bader's analysis of the density", "program": "our DFT code", "known_error": "In our tests on over 100 crystals, our DFT code's and VASP's mean charges of an element differed by 0.01 e in the median, and by about 0.3 e at most, in perchlorates, where our DFT code's match a calculation with all the electrons."}, "notes": ["Sites are numbered by element in the order of the structure's list, and are given only where an element's atoms differ by 0.05 e or more.", "A Bader charge is not an oxidation state: in a salt it's usually smaller, and in an alloy it also counts how the atoms share the space.", "Our own script averages the atoms' charges, and gives any maximum of the density on a bond between two like atoms of a non-metal or metalloid to those atoms.", "Electrons between the atoms, as in an electride, count as an atom's unless the density has a maximum there.", "The values leave out spin–orbit coupling."], "structure": {"cell": {"a": 5.12, "c": 11.011}, "sites": [["Ba", "2g", 0, 0.5, 0.2328], ["Ag", "1a", 0, 0, 0], ["Ag", "2g", 0, 0.5, 0.8948], ["Sn", "1b", 0.5, 0.5, 0], ["Sn", "1c", 0.5, 0.5, 0.5], ["Sn", "1d", 0, 0, 0.5], ["Sn", "2g", 0, 0.5, 0.6434]], "relaxed_in": "r²SCAN", "starting_structure": "a calculated one from the Alexandria database"}, "values": {"mean_charges_e": {"Ba": 1.3, "Ag": -0.38, "Sn": -0.29}, "charges_of_unlike_sites_e": {"Ag1": -0.25, "Ag2": -0.45, "Sn1": -0.32, "Sn2": -0.29, "Sn3": -0.27, "Sn4": -0.29}, "mean_basin_volumes_Å3": {"Ba": 29.4, "Ag": 24.8, "Sn": 31.1}}, "ground_state": {"method": "r²SCAN", "program": "our DFT code", "energy_above_hull_meV_per_atom": 87, "magnetic_order": "none"}, "notes_on_the_results": {"notes": ["The remaining notes are on the crystal's structure and ground state.", "Another structure of this formula, one from Alexandria in space group Ibam, lies 86 meV per atom below the crystal."]}, "run_times": {"this_property": ["Our DFT code, r²SCAN single point with Bader charges (10 atoms, 294 k-points): 71 s on 4 vCPUs (Intel Xeon)."]}}